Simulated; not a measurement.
{"formula": "Li2SiSe3", "space_group": "Cmc2_1", "property": "relaxed structure and formation energy", "method": {"name": "r²SCAN", "program": "dft", "known_error": "On compounds other than oxides and halides in our tests, it missed measured formation enthalpies by 0.06 eV per atom and volumes by 1.6% on average. Its competing phases and elements may have used any of our builds. Put on one zero, their energies agreed within 0.13 meV per atom in nine of ten, but about one magnetic run in fifty ended in another state."}, "notes": ["A learned potential took the relaxation's first steps, and DFT finished it. No distortion of lower symmetry was looked for, except any that an order of spins or orbitals brings, so the crystal may be unstable against one.", "The hull is built from a list of measured and predicted phases of these elements, in the same method. Most of those were relaxed by a learned potential and then loosely by DFT, which in a few left the potential's cell as it was.", "A label such as Se1 counts that element's sites, in the structure's order.", "The formation energy is relative to bcc Li, diamond Si and trigonal Se.", "The gap in r²SCAN is typically 20 to 30% too narrow, by our tests."], "structure": {"cell": {"a": 12.222, "b": 7.115, "c": 6.362}, "sites": [["Li", "8b", 0.1649, 0.1526, 0], ["Si", "4a", 0, 0.3371, 0.4847], ["Se", "4a", 0, 0.3544, 0.8587], ["Se", "8b", 0.154, 0.1924, 0.3948]], "relaxed_in": "r²SCAN", "before_relaxation": {"source": "a calculated one, made by putting other elements into a structure from the Materials Project or the Crystallography Open Database and relaxing it with the learned potential PET-OMat", "space_group": "Cmc2_1", "cell": {"a": 12.252, "b": 7.171, "c": 6.426}, "sites": [["Li", "8b", 0.1643, 0.1528, 0], ["Si", "4a", 0, 0.337, 0.4811], ["Se", "4a", 0, 0.3546, 0.8551], ["Se", "8b", 0.1551, 0.1911, 0.3936]]}}, "values": {"formation_energy_eV_per_atom": -1.007, "energy_above_hull_meV_per_atom": 9, "cohesive_energy_eV_per_atom": 3.57, "band_gap_eV": 2.73, "gap_is_direct": false, "least_direct_gap_eV": 2.91, "density_g_per_cm3": 3.35, "volume_Å3_per_atom": 23.05, "magnetic_order": "none", "dimensions_of_bonding": 3, "is_polar": true, "nearest_neighbours_Å": {"Si–Se": 2.22, "Li–Se": 2.53}, "neighbours": {"Li": "4 Se at 2.53 to 2.63 Å [LiSe₄ tetrahedron, angles 104 to 113°]", "Si": "4 Se (2 at 2.22, 1 at 2.34 and 1 at 2.38 Å) [SiSe₄ tetrahedron, angles 106 to 116°]", "Se1": "2 Si at 2.34 and 2.38 Å (113° apart) and 2 Li at 2.63 Å", "Se2": "1 Si at 2.22 Å and 3 Li (1 at 2.53, 1 at 2.55 and 1 at 2.56 Å)"}, "shortest_distances_of_other_pairs_Å": {"Li–Li": 3.85, "Li–Si": 3.91, "Si–Si": 3.94}, "lowest_mixture_of_other_formulas": [{"formula": "Li4SiSe4", "space_group": "P4_2/nmc", "share_of_atoms": 0.75, "formation_energy_eV_per_atom": -1.18, "structure_is_from": "our own calculations"}, {"formula": "SiSe2", "space_group": "P2_1/c", "share_of_atoms": 0.25, "formation_energy_eV_per_atom": -0.526, "structure_is_by_analogy": true}], "energy_above_that_mixture_meV_per_atom": 9}, "notes_on_the_results": {"notes": ["Through its 4 Se, Li shares corners with 7 Li (Li–Se–Li 99 to 108°) and 5 Si. Through its 4 Se, Si shares corners with 10 Li and 2 Si (Si–Se–Si 113°).", "The SiSe₂ in the mixture lies 9 meV per atom below a measured form, which is in space group Ibam (COD 2107125).", "An estimate puts this formula's other structure higher. It rests on a stored DFT result in the DFT code's r²SCAN+rVV10, shifted by a fit to the scale of the DFT code's r²SCAN. Only the shift depends on a structure that a learned potential relaxed. The nearest is in space group Cc, and is estimated to lie about 5 meV per atom higher.", "The relaxed crystal is itself among the listed phases, one built by analogy with a form of Li₂SiS₃.", "No moments survive from a start with parallel spins.", "The band gap is indirect, from a point near k = (0, 0.06, 0.46) to a point near k = (0, 0.66, 0.33). The least direct gap lies at a point near k = (1, 0.25, 0.29). Here k is in the reciprocal axes of the conventional cell."]}, "run_times": {"relaxation_and_ground_state": ["The learned potential PET-MAD, first guess at the structure, which DFT may not use (12 atoms): 11 s on 4 vCPUs (AMD EPYC).", "r²SCAN single point, 2 runs (12 atoms): 12 s (36 k-points, spin-polarised) and 23 s (126 k-points) on 4 vCPUs (Intel Xeon 6975P-C).", "r²SCAN relaxation (12 atoms, 36 k-points, 6 steps): 3 s on one H100 GPU.", "r²SCAN single point with band energies, 2 runs (12 atoms, 36 k-points): 4 s (bands at 21 k-points) and 8 s (bands at 58 k-points) on 16 vCPUs (AMD EPYC).", "r²SCAN single point with band energies (12 atoms, 36 k-points, bands at 11 k-points): 8 s on 4 vCPUs (Intel Xeon 6975P-C).", "Together these used 6.8 vCPU-minutes and 3 s of an H100."]}}